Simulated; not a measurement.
{"material": "A free film of polar orthorhombic (Pca2₁) Hf0.5Zr0.5O2 with (110) faces, 8 layers of cations thick, at its crystal's own lattice, with 1 × (O replaced by 2 F) on each face of the cell", "series": ["A free film of polar orthorhombic (Pca2₁) Hf0.5Zr0.5O2 with (110) faces, 8 layers of cations thick, at its crystal's own lattice, with both faces ended alike. What changes is the ending.", "A free film of a compound in the phase polar orthorhombic (Pca2₁) with (110) faces, 8 layers of cations thick, at its crystal's own lattice, with 1 × (O replaced by 2 F) on each face of the cell. What changes is the compound.", "A free film of Hf0.5Zr0.5O2 with faces that come from the fluorite cube's {110}, 8 layers of cations thick, at its crystal's own lattice, with 1 × (O replaced by 2 F) on each face of the cell. What changes is the phase and its face.", "A free film of polar orthorhombic (Pca2₁) Hf0.5Zr0.5O2 with (110) faces, 8 layers of cations thick, at its crystal's own lattice, with n × (O replaced by 2 F) on each face of the cell. What changes is the number n."], "method": "Plane-wave PAW DFT in VASP 6.6.1, with static nuclei and a 600 eV cutoff, on a neutral periodic film of Zr8Hf8O30F4 with 14 Å of vacuum and a dipole correction. It was cut from the crystal's r²SCAN+rVV10 structure (indexed on a cell of 5.249, 5.038 and 5.061 Å at 90.0°, 90.0° and 90.0°), with a face of 5.061 × 7.274 Å at 90.0°. Hf and Zr fill alternate planes, which cross the film. Energies are on a 2×1 k-mesh that is shifted off Γ. Levels are on a 2×2 one with Γ, which can miss a band's edge, and so are HSE06's energies, as differences from r²SCAN+rVV10's. One-shot HSE06 is HSE06's energy and levels on r²SCAN+rVV10's orbitals, without self-consistency. There is no vibrational energy, substrate or electrode. The learned potential PET-MAD, with an electrostatic term of ours, relaxed 429 arrangements of a face on 1 cut of the crystal, with the inside held, and then 32 whole films. With its steps, r²SCAN+rVV10 relaxed 1 structure. No larger cell was searched, and no other phase unless the film fell into it. Every atom was free, with no symmetry. The other functionals' values are single points on that structure and on its crystal's. By our own marks, a film keeps its phase if at most a twentieth of its middle layers' bonds break, as few are new, and as vectors they lie within 0.35 Å of the crystal's on average. A bond that moves by over 1.2 Å counts as broken.", "known_errors": ["We have no measured energy for this sort of ending.", "The crystals' ionisation energies in HSE06, one-shot or self-consistent, against 9 from photoemission on oxides and GaN: 7% off on average (our mark is 10%), and 3 are too large in size; the changes between them are 71% off (mark 50%), and 24 of 27 go the right way. This missed our marks.", "A search with twice the effort, from another seed, found a lower form, by over 0.02 J/m², in 3 of 34 films with an ending or moved ions that keep their phase. The largest gain was 0.09 J/m², or 8% of their mean surface energy.", "The records give the forms so found, but a film with no such start may have missed as much.", "In PBEsol, Quantum ESPRESSO's energies for each area differ from VASP's by 1.1% on average, in 82 of our bare films.", "On average over the 306 of our bare Hf0.5Zr0.5O2 films that had both, one-shot HSE06 differs from self-consistent HSE06 by 0.2% in the energy for each area, +0.05 eV (+0.6%) in the ionisation energy and +0.13 eV (+2.4%) in the gap."], "thickness_at_the_crystal's_density_nm": 1.45, "r²SCAN+rVV10_phase": "Of the 78 bonds that its middle has as cut, it has broken 0, and it has made 0 new. As vectors they lie 0.08 Å from the crystal's. The coordination there is 6.8. So it keeps its phase.", "energies": {"about": "The film's energy over that of its crystal and the gases, for the area of its two faces, so it's their mean. The cell takes up 4 HF and gives off 2 H2O, as free molecules at 0 K.", "surface_energy_J_per_m2": {"r²SCAN+rVV10": 0.563, "r²SCAN": 0.336, "PBEsol": 0.335, "LDA": 0.458, "one-shot HSE06": 0.258, "HSE06": 0.254, "spread_as_percent_of_the_main_value": 55}, "the_compound's_usual_phase": "monoclinic (P2₁/c)", "the_film's_energy_over_that_phase's_crystal_and_the_gases_meV_per_cation": {"r²SCAN+rVV10": 201.0, "r²SCAN": 151.8, "PBEsol": 152.0, "LDA": 175.4, "one-shot HSE06": 140.9, "HSE06": 140.1}, "its_own_crystal's_part_of_that_meV_per_cation": {"r²SCAN+rVV10": 39.3, "r²SCAN": 55.3, "PBEsol": 55.8, "LDA": 43.9, "one-shot HSE06": 66.7, "HSE06": 67.1}, "coverage": "2.72 × (O replaced by 2 F) per nm²", "energy_of_the_change_from_the_bare_film_eV": {"for": "each (O replaced by 2 F)", "r²SCAN+rVV10": -3.217, "r²SCAN": -3.186, "PBEsol": -2.886, "LDA": -3.047, "one-shot HSE06": -3.065, "HSE06": -3.068, "methods_agree_on_the_sign": "yes"}}, "r²SCAN+rVV10_stress": {"about": "The film's stress beyond its crystal's, as the mean of its two faces. It's positive where a face would shrink, and x is along the cell's first axis.", "surface_stress_N_per_m": {"xx": -1.45, "yy": 1.2, "xy": -0.01}}, "r²SCAN+rVV10_polarisation": {"cations'_mean_shift_against_the_anions_along_x_y_and_the_normal_A": {"in_the_crystal": [-0.289, 0.0, 0.0], "in_the_film's_middle": [-0.27, 0.0, 0.0]}, "about_that_shift": "The film's is the crystal's, plus the mean change in each middle cation's offset from the centre of the 8 anions that are its nearest in the unstrained crystal.", "that_shift_in_the_middle_along_the_crystal's_as_percent_of_it": 93}, "levels_eV": {"the_top's_vacuum_over_the_bottom's": {"r²SCAN+rVV10": 0.0, "r²SCAN": 0.0, "PBEsol": 0.0, "LDA": 0.0, "HSE06": -0.01}, "about_the_edges": "Against the vacuum beside each face. The film's own edges are its last filled and first empty levels, wherever in the film they lie. The crystal's edges are those of the bulk, placed by the mean potential at the middle layers' cations, so they leave out surface states and confinement.", "the_film's_own_edges": {"r²SCAN+rVV10": {"top": {"ionisation_energy": 8.15, "electron_affinity": 3.7}, "bottom": {"ionisation_energy": 8.15, "electron_affinity": 3.71}, "gap": 4.44}, "one-shot HSE06": {"top": {"ionisation_energy": 8.91, "electron_affinity": 3.21}, "bottom": {"ionisation_energy": 8.91, "electron_affinity": 3.22}, "gap": 5.7}, "HSE06": {"top": {"ionisation_energy": 8.95, "electron_affinity": 3.35}, "bottom": {"ionisation_energy": 8.95, "electron_affinity": 3.36}, "gap": 5.59}}, "the_crystal's_edges": {"r²SCAN+rVV10": {"top": {"ionisation_energy": 8.31, "electron_affinity": 3.73}, "bottom": {"ionisation_energy": 8.32, "electron_affinity": 3.74}, "gap": 4.58}, "one-shot HSE06": {"top": {"ionisation_energy": 9.06, "electron_affinity": 3.24}, "bottom": {"ionisation_energy": 9.07, "electron_affinity": 3.24}, "gap": 5.83}, "HSE06": {"top": {"ionisation_energy": 9.12, "electron_affinity": 3.39}, "bottom": {"ionisation_energy": 9.13, "electron_affinity": 3.4}, "gap": 5.73}}, "change_in_the_crystal's_ionisation_energy_from_the_bare_film_as_the_faces'_mean": {"r²SCAN+rVV10": 2.16, "one-shot HSE06": 2.16, "HSE06": 2.29, "methods_agree_on_the_sign": "yes"}}, "r²SCAN+rVV10_structure": {"about": "Coordinations are Hoppe's effective ones, with their weighted bond lengths. An anion's charge is Bader's, with its hydrogens'. A face's anions are those down to 1.2 Å under its outer layer of cations.", "space_group_within_0.05_A": "P2_1", "its_cut_leaves_two_like_faces": true, "the_crystal": {"coordination": 6.8, "bond_A": 2.139, "bader_charge_e": 2.67, "anions": ["4 O on 3 cations at 2.11 Å, -1.33 e", "4 O on 4 cations at 2.18 Å, -1.34 e"]}, "layers_of_cations_from_the_top": {"coordination": [5.8, 6.5, 6.8, 6.7, 6.8, 6.8, 6.5, 5.8], "bond_A": [2.077, 2.129, 2.134, 2.137, 2.137, 2.134, 2.129, 2.077], "bader_charge_e": [2.67, 2.67, 2.67, 2.67, 2.67, 2.67, 2.67, 2.67]}, "spacings_between_them_A": [1.478, 2.117, 1.557, 2.072, 1.556, 2.117, 1.476], "their_changes_from_the_crystal's_percent": [-6.2, 2.8, -1.2, 0.6, -1.3, 2.8, -6.4], "each_face's_anions_and_any_foreign_ones_inside": {"top": ["1 F on 1 cation at 1.91 Å, -0.70 e", "1 F on 2 cations at 2.19 Å, -0.78 e", "4 O on 3 cations at 2.10 Å, -1.30 e"], "bottom": ["1 F on 1 cation at 1.91 Å, -0.70 e", "1 F on 2 cations at 2.19 Å, -0.78 e", "4 O on 3 cations at 2.10 Å, -1.30 e"]}, "cell_A": [[5.061, 0.0, 0.0], [0.0, 7.274, 0.0], [0.0, 0.0, 30.4]], "fractional_positions": {"F": "0.7712 0.8120 0.7695; 0.0801 0.1363 0.7171; 0.5799 0.1099 0.2830; 0.2664 0.4341 0.2305", "O": "0.5055 0.5067 0.7139; 0.9886 0.5056 0.7068; 0.5875 0.0186 0.6944; 0.0942 0.8067 0.6742; 0.4984 0.3044 0.6439; 0.9990 0.2697 0.6437; 0.5786 0.7029 0.6436; 0.0943 0.6024 0.5968; 0.4991 0.0069 0.5963; 0.9998 0.9814 0.5914; 0.6082 0.4896 0.5670; 0.1116 0.2788 0.5522; 0.4970 0.7832 0.5278; 0.6064 0.1595 0.5237; 0.9970 0.7625 0.5233; 0.4971 0.4836 0.4767; 0.1063 0.0867 0.4763; 0.9969 0.4630 0.4721; 0.6116 0.9674 0.4477; 0.1081 0.7566 0.4329; 0.4995 0.2647 0.4085; 0.9987 0.2394 0.4038; 0.5943 0.6436 0.4032; 0.0784 0.5431 0.3564; 0.4989 0.9762 0.3563; 0.9982 0.9418 0.3561; 0.5945 0.4393 0.3256; 0.0871 0.2274 0.3056; 0.4882 0.7404 0.2931; 0.0050 0.7397 0.2862", "Zr": "0.7476 0.7407 0.7091; 0.2613 0.0384 0.6524; 0.7502 0.2398 0.5865; 0.2453 0.5288 0.5321; 0.7452 0.7172 0.4679; 0.2500 0.0065 0.4135; 0.7610 0.2075 0.3477; 0.2470 0.5053 0.2910", "Hf": "0.7448 0.2855 0.6980; 0.2508 0.5337 0.6575; 0.7470 0.7557 0.5840; 0.2472 0.0102 0.5360; 0.7469 0.2359 0.4640; 0.2469 0.4906 0.4160; 0.7503 0.7125 0.3425; 0.2447 0.9606 0.3021"}}, "run_times": ["a crystal's r²SCAN+rVV10 relaxation in VASP, with steps from PET-MAD, 2 runs (12 atoms): 219 to 255 s each on 16 vCPUs (AMD EPYC).", "a search of the faces with the learned potential PET-MAD, 5 runs (48 to 50 atoms): 131 to 200 s each on 16 vCPUs (AMD EPYC, Intel Xeon).", "a film's r²SCAN+rVV10 relaxation in VASP, with steps from PET-MAD, 2 runs (48 to 50 atoms): 415 to 802 s each on 16 vCPUs (AMD EPYC).", "relaxations with the learned potential PET-MAD, 4 runs (48 to 50 atoms): 49 to 72 s each on 8 vCPUs (AMD EPYC, Intel Xeon).", "a film's single points in VASP, in r²SCAN+rVV10, r²SCAN, PBEsol and the LDA, with Bader's charges by critic2, 2 runs (48 to 50 atoms): 600 to 805 s each on 16 vCPUs (AMD EPYC).", "a film's one-shot HSE06 single point in VASP, after one in r²SCAN+rVV10, 2 runs (48 to 50 atoms): 728 to 809 s each on 16 vCPUs (AMD EPYC).", "a film's HSE06 single point in VASP, after one in r²SCAN+rVV10, 2 runs (48 to 50 atoms): 4,729 to 5,731 s each on 32 vCPUs (AMD EPYC).", "a crystal's single points in VASP, in r²SCAN+rVV10, r²SCAN, PBEsol and the LDA, with Bader's charges by critic2 (12 atoms): 133 s on 8 vCPUs (AMD EPYC).", "a crystal's one-shot HSE06 single point in VASP, after one in r²SCAN+rVV10, 3 runs (12 atoms): 177 to 210 s each on 8 vCPUs (AMD EPYC).", "a crystal's HSE06 single point in VASP, after one in r²SCAN+rVV10, 3 runs (12 atoms): 884 to 1,308 s each on 32 vCPUs (AMD EPYC).", "a crystal's single points in VASP, in r²SCAN+rVV10, r²SCAN, PBEsol and the LDA, with Bader's charges by critic2, 2 runs (12 atoms): 215 to 322 s each on 16 vCPUs (AMD EPYC).", "a molecule's r²SCAN+rVV10 relaxation in VASP, and its single points in the other functionals, 2 runs (2 to 3 atoms): 457 to 496 s each on 16 vCPUs (AMD EPYC)."]}